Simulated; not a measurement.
{"material": "Ni(111) on Ta-ended TaN(10−11) (tungsten carbide structure)", "family": "metal films on conducting carbides and nitrides", "design": {"metal": "Ni(111)", "substrate": "theta-TaN(10-11):Ta"}, "interface": "Ni(111) on Ta-ended TaN(10−11) (tungsten carbide structure)", "metal_structure": "fcc", "model": "A clean film on a clean face, at 0 K. It is strained to a common cell with at least six of its atoms to a layer, and never to a smaller one or a multiple of that, even where the two lattices match, so it usually meets the face at many different sites. The work of adhesion is the work to part them, or twice the metal's surface energy if that is less. The contact angle follows from it by the Young–Dupré equation.", "method": "r²SCAN+rVV10 with PAW at 450 eV, in the DFT code. The learned potential PET-MAD searched for the face's reconstruction and the film's placing, and DFT relaxed the lowest that it found, with the ceramic's lower half held and the film's outer layers rigid. There is no dipole correction. Each material's crystal and surface energy, and an insulator's band edges, were calculated once beforehand, and aren't among this design's timed runs.", "check_against_measurements": {"summary": "The work of adhesion was compared with published wetting, mostly read at second hand (Samsonov 1980, Xiao 1996, Nicholas 1998, Frage 2002, and others). Nearly all is of liquid drops, whose works were divided by 0.78, the median ratio of the liquids' measured tensions to the calculated surface energies. Only six pairs on these crystals were scored, too few for a verdict. Changes between Ag, Cu, Co and Ni on TiN were 0.89 J/m² off, against 1.68 for predicting none. The one change of substrate was 2.7 J/m² off, against a single doubtful angle for Co on ZrN, so the least change is supported only for a change of metal. On TiN and TiC, Ag, Cu, Co and Sn came out 0.5 to 1.2 J/m² too high. Pairs that reacted in the laboratory or were disputed were left out, though some are allowed here, such as Co on TiC. The angle was not scored, and the height is unchecked. Those six are all on the rock salt structure. Two that were found later, Cu on Mo₂C and Ag on Ti₂SnC, were missed by 0.1 and 0.2 J/m². The second was calculated to wet fully, so its value is just twice silver's surface energy. The other structures are unchecked, as are films of Sb, Bi and compounds.", "properties": {"work of adhesion": {"bar": "missed, with an error in a change of 1.30 J/m² where at most 0.45 was allowed, on 4 independent changes where 8 were needed", "least_change_taken_as_resolved": "1.5 J/m²"}}}, "warnings": ["This face's ending names its highest atoms, or an ionic crystal's highest cation, which needn't make up its whole outer plane.", "The pair was screened for reactions by a potential with no spin, which can miss this metal's."], "work_of_adhesion_J_per_m2": 4.69, "work_to_part_J_per_m2": 4.69, "work_to_part_before_sides_relax_J_per_m2": 4.98, "work_to_part_by_PET_MAD_J_per_m2": 4.21, "given_back_as_sides_relax_J_per_m2": {"film": 0.17, "ceramic": 0.13}, "contact_angle_degrees": 26, "metal_surface_energy_J_per_m2": 2.47, "ceramic_surface_energy_mean_of_both_faces_J_per_m2": 3.71, "first_layer_above_highest_ceramic_atom_angstrom": 2.14, "first_layer_to_nearest_ceramic_atom": {"Ni–N": {"least_angstrom": 2.31, "mean_angstrom": 2.95, "film_atoms": 15, "film_atoms_near_the_least": 2, "near_means_within_angstrom": 0.35}, "Ni–Ta": {"least_angstrom": 2.39, "mean_angstrom": 2.59, "film_atoms": 15, "film_atoms_near_the_least": 10, "near_means_within_angstrom": 0.35}}, "in_the_top_angstrom_of_a_cell_of_the_bare_face": "1 Ta and 1 N", "area_angstrom2": 78.7, "film_principal_strains": [0.044, -0.0338], "angle_as_laid_between_film_shortest_in_plane_bond_and_face_shortest_repeat_degrees": 32.0, "k_mesh": [4, 3, 1], "crystals": ["TaN is indexed in P-6m2, with a = 2.930 Å, c = 2.880 Å, as DFT relaxed it. It started from the Crystallography Open Database's entry 1538016, which PET-MAD relaxed first."], "structure_relaxed_by_PET_MAD": {"cell_angstrom": [[-7.172, 2.737, 0.0], [-0.07, -10.949, 0.0], [0.0, 0.0, 27.071]], "elements": ["N", "N", "N", "N", "N", "N", "N", "Ta", "Ta", "Ta", "Ta", "Ta", "Ta", "Ta", "N", "N", "N", "N", "N", "N", "N", "Ta", "Ta", "Ta", "Ta", "Ta", "Ta", "Ta", "N", "N", "N", "N", "N", "N", "N", "Ta", "Ta", "Ta", "Ta", "Ta", "Ta", "Ta", "N", "N", "N", "N", "N", "N", "N", "Ta", "Ta", "Ta", "Ta", "Ta", "Ta", "Ta", "N", "N", "N", "N", "N", "N", "N", "Ta", "Ta", "Ta", "Ta", "Ta", "Ta", "Ta", "Ni", "Ni", "Ni", "Ni", "Ni", "Ni", "Ni", "Ni", "Ni", "Ni", "Ni", "Ni", "Ni", "Ni", "Ni", "Ni", "Ni", "Ni", "Ni", "Ni", "Ni", "Ni", "Ni", "Ni", "Ni", "Ni", "Ni", "Ni", "Ni", "Ni", "Ni", "Ni", "Ni", "Ni", "Ni", "Ni", "Ni", "Ni", "Ni", "Ni", "Ni", "Ni", "Ni", "Ni", "Ni", "Ni", "Ni", "Ni", "Ni", "Ni", "Ni", "Ni", "Ni", "Ni", "Ni", "Ni", "Ni", "Ni", "Ni", "Ni"], "positions_angstrom": [[-5.238, -5.844, 5.5], [-4.193, -3.107, 5.5], [-1.13, -5.844, 5.5], [-3.148, -0.37, 5.5], [-0.085, -3.107, 5.5], [-2.174, -8.582, 5.5], [-6.212, 2.368, 5.5], [-3.001, -6.698, 5.764], [-1.956, -3.96, 5.764], [-6.065, -3.96, 5.764], [-0.912, -1.223, 5.764], [-5.02, -1.223, 5.764], [-7.11, -6.698, 5.764], [-3.975, 1.514, 5.764], [-4.077, -7.854, 7.324], [-3.032, -5.117, 7.324], [-7.14, -5.117, 7.324], [-1.988, -2.38, 7.324], [-6.096, -2.38, 7.324], [-0.943, 0.358, 7.324], [-5.051, 0.358, 7.324], [-5.093, -5.898, 7.636], [-4.048, -3.16, 7.636], [-0.984, -5.898, 7.636], [-3.003, -0.423, 7.636], [-7.112, -0.423, 7.636], [-2.029, -8.635, 7.636], [-6.067, 2.314, 7.636], [-6.092, -7.083, 9.235], [-5.047, -4.346, 9.235], [-1.984, -7.083, 9.235], [-4.003, -1.608, 9.235], [-0.939, -4.346, 9.235], [-2.958, 1.129, 9.235], [-7.066, 1.129, 9.235], [-4.028, -7.868, 9.55], [-2.985, -5.13, 9.563], [-7.093, -5.129, 9.556], [-1.943, -2.399, 9.556], [-6.051, -2.397, 9.563], [-0.895, 0.341, 9.547], [-5.005, 0.339, 9.55], [-3.977, -6.317, 11.139], [-2.937, -3.585, 11.154], [-7.045, -3.582, 11.154], [-1.888, -0.853, 11.124], [-6.002, -0.853, 11.139], [-0.909, -9.058, 11.126], [-5.017, -9.062, 11.122], [-6.037, -7.11, 11.464], [-5.006, -4.362, 11.492], [-1.935, -7.109, 11.483], [-3.952, -1.623, 11.483], [-0.899, -4.362, 11.494], [-2.974, -9.841, 11.454], [-7.01, 1.111, 11.464], [-5.97, -5.592, 12.966], [-4.906, -2.807, 13.041], [-1.857, -5.591, 13.045], [-3.855, -0.079, 12.924], [-0.799, -2.801, 12.969], [-2.891, -8.323, 12.922], [-6.984, -8.311, 12.915], [-3.955, -6.332, 13.426], [-2.915, -3.6, 13.486], [-7.009, -3.585, 13.483], [-1.822, -0.848, 13.422], [-5.979, -0.855, 13.43], [-0.86, -9.104, 13.426], [-4.936, -9.092, 13.456], [-5.794, -8.773, 15.699], [-8.178, -7.865, 15.564], [-7.662, -10.271, 15.499], [-7.188, -12.671, 15.549], [-6.727, -15.035, 15.765], [-6.182, -6.406, 15.503], [-10.481, -6.983, 15.575], [-10.073, -9.419, 15.616], [-9.55, -11.724, 15.773], [-9.158, -14.048, 15.244], [-8.599, -5.432, 15.608], [-5.27, -11.106, 15.625], [-4.85, -13.542, 15.271], [-11.497, -13.144, 15.539], [-11.038, -4.651, 15.62], [-5.229, -7.416, 17.608], [-7.591, -6.495, 17.568], [-7.185, -8.888, 17.601], [-6.686, -11.252, 17.577], [-6.185, -13.623, 17.578], [-5.703, -16.031, 17.616], [-9.991, -5.614, 17.598], [-9.54, -7.983, 17.593], [-9.056, -10.346, 17.624], [-8.569, -12.747, 17.61], [-8.175, -15.067, 17.605], [-4.738, -9.789, 17.614], [-11.484, -9.434, 17.576], [-11.032, -11.78, 17.585], [-10.492, -14.166, 17.524], [-4.693, -6.068, 19.57], [-7.084, -5.156, 19.57], [-6.62, -7.528, 19.57], [-6.156, -9.9, 19.57], [-5.692, -12.272, 19.57], [-5.228, -14.645, 19.57], [-9.475, -4.243, 19.57], [-9.011, -6.616, 19.57], [-8.547, -8.988, 19.57], [-8.083, -11.36, 19.57], [-7.619, -13.732, 19.57], [-11.401, -5.703, 19.57], [-10.937, -8.075, 19.57], [-10.473, -10.448, 19.57], [-10.009, -12.82, 19.57], [-5.668, -8.623, 21.571], [-8.059, -7.71, 21.571], [-7.595, -10.083, 21.571], [-7.131, -12.455, 21.571], [-6.667, -14.827, 21.571], [-6.133, -6.25, 21.571], [-10.45, -6.798, 21.571], [-9.986, -9.17, 21.571], [-9.522, -11.542, 21.571], [-9.058, -13.915, 21.571], [-8.523, -5.338, 21.571], [-5.204, -10.995, 21.571], [-4.74, -13.367, 21.571], [-11.448, -13.002, 21.571], [-10.914, -4.426, 21.571]]}, "structure_relaxed_by_DFT": {"cell_angstrom": [[-7.172, 2.737, 0.0], [-0.07, -10.949, 0.0], [0.0, 0.0, 27.071]], "elements": ["N", "N", "N", "N", "N", "N", "N", "Ta", "Ta", "Ta", "Ta", "Ta", "Ta", "Ta", "N", "N", "N", "N", "N", "N", "N", "Ta", "Ta", "Ta", "Ta", "Ta", "Ta", "Ta", "N", "N", "N", "N", "N", "N", "N", "Ta", "Ta", "Ta", "Ta", "Ta", "Ta", "Ta", "N", "N", "N", "N", "N", "N", "N", "Ta", "Ta", "Ta", "Ta", "Ta", "Ta", "Ta", "N", "N", "N", "N", "N", "N", "N", "Ta", "Ta", "Ta", "Ta", "Ta", "Ta", "Ta", "Ni", "Ni", "Ni", "Ni", "Ni", "Ni", "Ni", "Ni", "Ni", "Ni", "Ni", "Ni", "Ni", "Ni", "Ni", "Ni", "Ni", "Ni", "Ni", "Ni", "Ni", "Ni", "Ni", "Ni", "Ni", "Ni", "Ni", "Ni", "Ni", "Ni", "Ni", "Ni", "Ni", "Ni", "Ni", "Ni", "Ni", "Ni", "Ni", "Ni", "Ni", "Ni", "Ni", "Ni", "Ni", "Ni", "Ni", "Ni", "Ni", "Ni", "Ni", "Ni", "Ni", "Ni", "Ni", "Ni", "Ni", "Ni", "Ni", "Ni"], "positions_angstrom": [[-5.238, -5.844, 5.5], [-4.193, -3.107, 5.5], [-1.13, -5.844, 5.5], [-3.148, -0.37, 5.5], [-0.085, -3.107, 5.5], [-2.174, -8.582, 5.5], [-6.212, 2.368, 5.5], [-3.001, -6.698, 5.764], [-1.956, -3.96, 5.764], [-6.065, -3.96, 5.764], [-0.912, -1.223, 5.764], [-5.02, -1.223, 5.764], [-7.11, -6.698, 5.764], [-3.975, 1.514, 5.764], [-4.077, -7.854, 7.324], [-3.032, -5.117, 7.324], [-7.14, -5.117, 7.324], [-1.988, -2.38, 7.324], [-6.096, -2.38, 7.324], [-0.943, 0.358, 7.324], [-5.051, 0.358, 7.324], [-5.093, -5.898, 7.636], [-4.048, -3.16, 7.636], [-0.984, -5.898, 7.636], [-3.003, -0.423, 7.636], [-7.112, -0.423, 7.636], [-2.029, -8.635, 7.636], [-6.067, 2.314, 7.636], [-6.092, -7.083, 9.235], [-5.047, -4.346, 9.235], [-1.984, -7.083, 9.235], [-4.003, -1.608, 9.235], [-0.939, -4.346, 9.235], [-2.958, 1.129, 9.235], [-7.066, 1.129, 9.235], [-4.034, -7.867, 9.547], [-2.99, -5.13, 9.558], [-7.098, -5.129, 9.552], [-1.947, -2.396, 9.553], [-6.054, -2.395, 9.558], [-0.9, 0.343, 9.544], [-5.009, 0.341, 9.547], [-3.985, -6.319, 11.135], [-2.941, -3.582, 11.147], [-7.049, -3.582, 11.146], [-1.894, -0.847, 11.124], [-6.004, -0.845, 11.135], [-0.92, -9.056, 11.125], [-5.026, -9.058, 11.124], [-6.045, -7.108, 11.458], [-5.009, -4.362, 11.484], [-1.94, -7.105, 11.474], [-3.956, -1.621, 11.474], [-0.9, -4.36, 11.484], [-2.978, -9.839, 11.45], [-7.015, 1.116, 11.459], [-5.995, -5.578, 12.945], [-4.939, -2.8, 13.009], [-1.888, -5.571, 13.01], [-3.875, -0.075, 12.913], [-0.824, -2.796, 12.948], [-2.91, -8.311, 12.91], [-7.008, -8.302, 12.902], [-3.976, -6.328, 13.408], [-2.924, -3.596, 13.436], [-7.027, -3.582, 13.435], [-1.848, -0.843, 13.406], [-5.991, -0.845, 13.409], [-0.885, -9.088, 13.406], [-4.96, -9.083, 13.419], [-5.766, -8.768, 15.69], [-8.147, -7.86, 15.568], [-7.656, -10.26, 15.526], [-7.17, -12.653, 15.575], [-6.723, -15.021, 15.739], [-6.154, -6.396, 15.518], [-10.475, -6.968, 15.58], [-10.056, -9.381, 15.642], [-9.552, -11.694, 15.737], [-9.132, -14.038, 15.311], [-8.587, -5.442, 15.629], [-5.259, -11.105, 15.62], [-4.836, -13.532, 15.321], [-11.478, -13.14, 15.564], [-11.012, -4.63, 15.625], [-5.224, -7.416, 17.616], [-7.583, -6.496, 17.586], [-7.168, -8.887, 17.609], [-6.667, -11.253, 17.597], [-6.188, -13.63, 17.593], [-5.704, -16.02, 17.626], [-9.98, -5.612, 17.616], [-9.525, -7.979, 17.605], [-9.045, -10.34, 17.634], [-8.578, -12.73, 17.61], [-8.163, -15.067, 17.615], [-4.724, -9.783, 17.624], [-11.481, -9.429, 17.587], [-11.009, -11.781, 17.6], [-10.502, -14.174, 17.553], [-4.694, -6.08, 19.589], [-7.085, -5.167, 19.589], [-6.621, -7.54, 19.589], [-6.157, -9.912, 19.589], [-5.693, -12.284, 19.589], [-5.229, -14.656, 19.589], [-9.476, -4.255, 19.589], [-9.012, -6.627, 19.589], [-8.548, -9.0, 19.589], [-8.084, -11.372, 19.589], [-7.62, -13.744, 19.589], [-11.402, -5.715, 19.589], [-10.938, -8.087, 19.589], [-10.474, -10.459, 19.589], [-10.01, -12.832, 19.589], [-5.669, -8.634, 21.59], [-8.06, -7.722, 21.59], [-7.596, -10.094, 21.59], [-7.132, -12.467, 21.59], [-6.668, -14.839, 21.59], [-6.134, -6.262, 21.59], [-10.451, -6.81, 21.59], [-9.987, -9.182, 21.59], [-9.523, -11.554, 21.59], [-9.059, -13.926, 21.59], [-8.524, -5.35, 21.59], [-5.205, -11.007, 21.59], [-4.741, -13.379, 21.59], [-11.449, -13.014, 21.59], [-10.915, -4.437, 21.59]]}, "run_times": ["search of a film's placings with PET-MAD (130 atoms): 60 s on 16 vCPUs (Intel Xeon).", "r²SCAN+rVV10 relaxation of a slab (130 atoms): 1,654 s on 60 vCPUs (Intel Xeon).", "r²SCAN+rVV10 relaxation of a slab, 4 runs (60 to 70 atoms): 46 to 742 s each on 16 vCPUs (Intel Xeon)."]}